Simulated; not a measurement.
{"formula": "BaS3O9", "space_group": "P2_1", "property": "relaxed structure and formation energy", "method": {"name": "r²SCAN", "program": "dft", "known_error": "On oxides and halides in our tests, it missed measured formation enthalpies by 0.07 eV per atom and volumes by 1% on average. Its competing phases and elements may have used any of our builds. Put on one zero, their energies agreed within 0.13 meV per atom in nine of ten, but about one magnetic run in fifty ended in another state."}, "notes": ["DFT took every step of the relaxation. No distortion of lower symmetry was looked for, except any that an order of spins or orbitals brings, so the crystal may be unstable against one.", "The hull is built from a list of measured and predicted phases of these elements, in the same method. Most of those were relaxed by a learned potential and then loosely by DFT, which in a few left the potential's cell as it was.", "A label such as S1 counts that element's sites, in the structure's order.", "The formation energy is relative to bcc Ba, orthorhombic S₈ and O₂ molecules.", "Our list of phases has no other structure of this formula, so none was compared.", "The gap in r²SCAN is typically 20 to 30% too narrow, by our tests."], "caution": "Some of these results are doubtful; see the notes after them.", "values": {"formation_energy_eV_per_atom": -1.739, "energy_above_hull_meV_per_atom": 3, "cohesive_energy_eV_per_atom": 4.54, "band_gap_eV": 3.41, "gap_is_direct": false, "least_direct_gap_eV": 3.44, "density_g_per_cm3": 3.05, "volume_Å3_per_atom": 15.79, "magnetic_order": "none", "dimensions_of_bonding": 3, "is_polar": true, "nearest_neighbours_Å": {"S–O": 1.44, "Ba–O": 2.68}, "neighbours": {"Ba": "9 O (8 at 2.68 to 2.92 and 1 at 3.29 Å)", "S1": "4 O (1 at 1.44, 2 at 1.45 and 1 at 1.66 Å)", "S2": "4 O (2 at 1.45, 1 at 1.46 and 1 at 1.63 Å)", "S3": "2 O at 1.44 and 1.45 Å (116° apart)", "O1": "2 S at 1.63 and 1.66 Å (120° apart)", "O2, O3, O5, O6 and O9": "1 S at 1.44 to 1.45 Å and 1 Ba at 2.68 to 2.88 Å", "O4": "1 S at 1.44 Å", "O7": "1 S at 1.45 Å and 2 Ba at 2.78 and 3.29 Å", "O8": "1 S at 1.46 Å and 2 Ba at 2.81 and 2.92 Å"}, "shortest_distances_of_other_pairs_Å": {"Ba–S": 3.67}, "lowest_mixture_of_other_formulas": [{"formula": "BaS4O13", "space_group": "C2/c", "share_of_atoms": 0.769, "formation_energy_eV_per_atom": -1.611, "structure_is_from": "the Materials Project"}, {"formula": "BaSO4", "space_group": "Pnma", "share_of_atoms": 0.205, "formation_energy_eV_per_atom": -2.453, "structure_is_from": "the Materials Project"}, {"formula": "S", "share_of_atoms": 0.026}], "energy_above_that_mixture_meV_per_atom": 3}, "structure": {"cell": {"a": 8.088, "b": 7.867, "c": 7.592, "beta": 121.82}, "sites": [["Ba", "2a", 0.2745, 0, 0.3227], ["S", "2a", 0.1066, 0.136, 0.7299], ["S", "2a", 0.2145, 0.5145, 0.2502], ["S", "2a", 0.3748, 0.5221, 0.8743], ["O", "2a", 0.0718, 0.4971, 0.3401], ["O", "2a", 0.0903, 0.5546, 0.0325], ["O", "2a", 0.0181, 0.3013, 0.7036], ["O", "2a", 0.3081, 0.6905, 0.795], ["O", "2a", 0.166, 0.0966, 0.5864], ["O", "2a", 0.2503, 0.0945, 0.944], ["O", "2a", 0.3083, 0.3498, 0.2993], ["O", "2a", 0.3533, 0.6497, 0.3688], ["O", "2a", 0.4278, 0.4149, 0.7565]], "relaxed_in": "r²SCAN", "before_relaxation": {"source": "a calculated one from the Alexandria database", "space_group": "P2_1", "cell": {"a": 7.935, "b": 7.721, "c": 8.058, "beta": 110.63}, "sites": [["Ba", "2a", 0.1894, 0, 0.2754], ["S", "2a", 0.1577, 0.0849, 0.7608], ["S", "2a", 0.1931, 0.5067, 0.2179], ["S", "2a", 0.3242, 0.539, 0.791], ["O", "2a", 0.0327, 0.4712, 0.3036], ["O", "2a", 0.0985, 0.5351, 0.0285], ["O", "2a", 0.101, 0.267, 0.7492], ["O", "2a", 0.1594, 0.6288, 0.6898], ["O", "2a", 0.233, 0.0341, 0.6278], ["O", "2a", 0.2607, 0.0275, 0.9401], ["O", "2a", 0.2913, 0.3443, 0.2635], ["O", "2a", 0.2925, 0.6586, 0.3081], ["O", "2a", 0.4431, 0.4963, 0.6948]]}}, "notes_on_the_results": {"notes": ["The crystal's relaxation moved far from the starting structure.", "Through its 9 O, Ba shares edges with 2 Ba and 1 S, and corners with 7 S. Through its 4 O, S1 shares corners with 3 Ba and 1 S (S–O–S 120°). Through its 4 O, S2 shares an edge with 1 Ba, and corners with 3 Ba and 1 S (S–O–S 120°). Through its 2 O, S3 shares a corner with 1 Ba.", "Started from a learned potential's guess instead, DFT ends with 24 of the 26 atoms over 0.15 Å from the places that are given, by up to 1.00 Å for O, in a cell that is strained by up to 8%. That is 130 meV higher for all 26 atoms together, though on another k-mesh.", "No moments survive from a start with parallel spins.", "The band gap is indirect, from the zone-boundary point k = (0.5, 0, 0) to Γ. The least direct gap lies at Γ. Here k is in the reciprocal axes of the conventional cell."]}, "run_times": {"relaxation_and_ground_state": ["The learned potential PET-MAD, first guess at the structure, which DFT may not use (26 atoms): 20 s on 4 vCPUs (AMD EPYC).", "r²SCAN single point, 4 runs (26 atoms): from 14 s (3×3×3 k-mesh, spin-polarised) to 18 s (90 k-points) on 16 vCPUs (AMD EPYC), summing to 62 s.", "r²SCAN relaxation, 4 runs (26 atoms): from 9 s (16 k-points, 2 steps) to 34 s (16 k-points, 21 steps) on 16 vCPUs (AMD EPYC), summing to 90 s.", "r²SCAN single point with band energies, 2 runs (26 atoms, 3×3×3 k-mesh): 12 s (bands at 17 k-points) and 21 s (bands at 47 k-points) on 16 vCPUs (AMD EPYC).", "Together these used 51 vCPU-minutes."]}}